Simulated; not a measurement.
{"formula": "La2Mg2In3", "space_group": "Cmcm", "property": "optical response and colour of a metal", "method": {"name": "r²SCAN", "program": "dft", "known_error": "In our tests on 21 metals, its reflectance near 633 nm missed the measured one by 4 percentage points in the median, but by 19 to 28 in copper, TiN and AuAl₂, and in an earlier test by 38 in VN."}, "notes": ["The spectrum is that of independent particles, without local fields or spin–orbit coupling. The free electrons' damping isn't calculated, but taken as 0.1 eV. The transitions between bands are smeared by 0.1 eV, and their lifetimes, which would smooth peaks and dips, are left out.", "A reflectance is a flat surface's at normal incidence, and the colour is that of its mirror reflection in daylight. They and ε are means over polarisations. The film is free-standing and has that mean ε, and the sunlight is AM1.5G. The sphere is far smaller than the wavelength, and a value for a range is a mean over photon energy.", "r²SCAN misplaces the f levels of La, so the transitions from or to them are unreliable.", "The lowest plasmon is taken as the first energy at which ε₁ rises through zero with an ε₂ under 2, or under 5 if that zero is sharp. The strongest peak of energy loss can lie far higher. Over 8 eV ε₁ often grazes zero, so the plasmon can be many eV wide, and another zero could have counted. Its energy hasn't been tested against measurement."], "values": {"unscreened_plasma_energy_of_free_electrons_eV": 2.32, "least_unscreened_plasma_energy_over_polarisations_eV": 1.71, "polarisation_of_plasmon_and_onset": "along a", "lowest_plasmon_eV": 11.55, "interband_onset_eV": null, "reflectance_percent": {"450 nm": 54, "550 nm": 59, "633 nm": 59, "650 nm": 58}, "permittivity_at_633_nm": {"ε1": -1.3, "ε2": 27}, "interband_ε2": {"0.5 eV": 30, "0.75 eV": 25, "1 eV": 28, "1.25 eV": 29, "1.5 eV": 26, "2 eV": 26, "3 eV": 9.7, "5 eV": 6.6}, "plasmonic_quality_−ε1/ε2_at_633_nm": 0.05, "colour_CIELAB": {"L*": 81, "a*": -2, "b*": 5, "C*": 5}, "sunlight_absorbed_by_an_opaque_piece_percent": 44, "daylight_through_a_10_nm_film_percent": 21, "width_of_hyperbolic_range_eV": 0.0, "absorption_of_a_small_sphere_in_water_um2_per_um3": {"400 to 700 nm": 18, "700 to 1350 nm": 4.2}, "mean_interband_ε2_from_800_to_2500_nm": 27}, "structure": {"cell": {"a": 4.786, "b": 20.904, "c": 7.865}, "sites": [["La", "4c", 0, 0.0504, 0.25], ["La", "4c", 0, 0.8455, 0.25], ["Mg", "8f", 0, 0.3097, 0.5569], ["In", "4c", 0, 0.2234, 0.25], ["In", "8f", 0, 0.4388, 0.069]], "relaxed_in": "r²SCAN", "starting_structure": "a calculated one from the Alexandria database"}, "ground_state": {"method": "r²SCAN", "program": "dft", "energy_above_hull_meV_per_atom": 9, "magnetic_order": "none"}, "notes_on_the_results": {"notes": ["The free electrons' plasma energy is 2.32 eV (3.1 along a, 1.9 along b and 1.7 along c). The plasmon is given for light polarised along a, where the crystal conducts best. That polarisation's ε₁ first rises through zero at 0.63 eV, but with an ε₂ of 26 that is too damped to count as a plasmon. The lowest zero that is sharp, or has little loss, is the plasmon at 11.55 eV.", "Up to 8 eV, the mean ε₂ of the transitions between bands has local peaks of 31 at 1.7 eV and 12 at 3.8 eV. For light polarised along a, the ε₂ of the transitions between bands is already over 1 at 0.3 eV, the lowest energy that is looked at, so no onset is given. A clear window, in which it stays under 1 just above the plasmon, is looked for only where the plasmon lies under 5 eV.", "At 633 nm, by axis, ε is 4.3 + 21i along a, −6.1 + 22i along b and −2.1 + 37i along c. Depending on the polarisation, it reflects 51% along a, 61% along b and 64% along c, a contrast of 13 points.", "The absorption of a small sphere of it in water has no strong, clear peak between 0.5 and 5 eV, but rises to 79 μm² per μm³ by 5 eV. The sphere's plasmon needs ε₁ near −3.5 and a small ε₂.", "From 2.92 eV to 3.74 eV, ε₁ is negative for one polarisation and positive for another, and that is the widest of several such stretches. But to count as hyperbolic it has to be larger in size than ε₂ in both, and no such range is 0.05 eV wide. Within that stretch it comes nearest at 3.08 eV, where ε is 2.2 + 10i along a, −1.7 + 11i along b and −3.2 + 8.7i along c."]}, "run_times": {"this_property": ["r²SCAN single point with independent-particle optics (14 atoms, 162 k-points, 237 bands, k·p interpolation between the k-points): 3.5 min on 4 vCPUs (AMD EPYC)."]}}